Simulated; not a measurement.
{"material": "amorphous Hf₅₀Ta₅₀ oxide", "family": "optical oxide films and glasses", "design": {"base": "Ta", "second": "Hf", "second_percent": 50, "third": null, "third_percent": 0, "fourth": null, "fourth_percent": 0}, "nominal_atomic_percent": {"Hf": 15.38, "O": 69.23, "Ta": 15.38}, "method": "One cell of this glass, which learned potentials quenched from the melt and DFT then relaxed. One cell's values scatter about the glass's. Springs kept the hot anions from pairing. So fast a quench leaves more disorder than a real glass has, and the composition may really crystallise or unmix. VASP then calculated the cells in r²SCAN+rVV10 at one k-point, without spin. A cell counts as relaxed if no force is over 0.15 eV/Å. A learned potential proposes how the ions follow a strain or a field, and directions in which it slides are pinned. That can leave one cell's modulus a fifth too high. The moduli are Voigt's averages, an upper bound. Neighbours are counted within 1.32 times the cation's usual distance to its three nearest anions, and their means are over the cations. The mean bond length averages each kind of bond's median. The formation energy is from the elements' crystals and molecules, whose runs had their own cutoff and k-meshes, with no correction. The electrons' responses are plain r²SCAN's. The spectrum is of independent electrons on a finer mesh, with the empty bands raised by HSE06's shift. Tauc's line is fitted where α is 30,000 to 200,000 per cm, and no gap is given where it ends well below the cells' lowest transitions. The index is at 633 nm, from ε∞ in a finite field, with that spectrum's dispersion.", "check_against_measurements": {"summary": "Against measurements on dense films and bulk glasses of oxides and oxynitrides, this method's mean error, and its root-mean-square error in a change, were: density 1% low and 5% (45 cases); Young's modulus 18% low and 21% (29 cases); index 1% high and 3% (34 cases); dielectric constant κ 3% low and 37% (76 cases); Tauc gap 13% low and 23% (31 cases, and 1 with no value). Over amorphous materials of all sorts, they were 1% high and 2% for 50 bond lengths, and 1% high and 13% for 53 coordination numbers. No formation energy or thermal conductivity was compared.", "properties": {"density": {"bar": "met", "least_change_taken_as_resolved": "12%"}, "Young's modulus": {"bar": "missed, with an error in a change of 21% (23% among films), against a bar of 11% and 64% for predicting no change", "least_change_taken_as_resolved": "26%"}, "refractive index": {"bar": "missed, with an error in a change of 4.1% among films, against a bar of 3.5% and 19% for predicting no change", "least_change_taken_as_resolved": "7%"}, "dielectric constant κ": {"bar": "missed, with an error in a change of 37% (45% among films), against a bar of 15% and 90% for predicting no change", "least_change_taken_as_resolved": "57%"}, "Tauc gap": {"bar": "missed, with an error in a change of 23%, against a bar of 9% and 39% for predicting no change", "least_change_taken_as_resolved": "26%"}, "mean bond length": {"bar": "missed, with an error in a change of 2.7% among films, against a bar of 2% and 22% for predicting no change", "least_change_taken_as_resolved": "4%"}, "mean coordination number": {"bar": "missed, with an error in a change of 13% (15% among films), against a bar of 10% and 69% for predicting no change", "least_change_taken_as_resolved": "17%"}}}, "atoms_in_the_cell": {"Hf": 16, "O": 72, "Ta": 16}, "density_g_per_cm3": 8.271, "youngs_modulus_gpa": 105.526, "mean_coordination": 6.062, "mean_bond_length_angstrom": 2.036, "formation_energy_ev_per_atom": -3.346, "bulk_modulus_gpa": 98.042, "shear_modulus_gpa": 39.954, "failures": [], "structure_from_the_learned_potential": {"cubic_cell_side_angstrom": 11.197, "positions_angstrom": {"Hf": [[3.308, 10.333, 6.564], [7.879, 2.7, 4.882], [2.573, 0.551, 9.201], [2.232, 2.623, 0.467], [5.018, 3.281, 9.908], [10.796, 11.006, 10.885], [5.362, 4.728, 6.212], [7.577, 8.475, 2.191], [8.2, 10.112, 5.618], [10.93, 3.816, 6.399], [8.973, 9.237, 8.817], [8.632, 6.111, 5.531], [8.603, 1.549, 8.662], [10.202, 7.235, 11.149], [6.555, 7.312, 10.372], [3.693, 8.108, 8.953]], "O": [[6.791, 9.085, 0.416], [2.214, 6.913, 8.603], [8.097, 4.504, 2.036], [6.554, 6.643, 1.261], [4.968, 6.722, 5.894], [3.123, 7.128, 1.58], [4.449, 5.022, 10.874], [4.358, 0.605, 8.042], [4.591, 8.205, 10.754], [1.441, 0.895, 10.916], [4.375, 2.008, 3.089], [10.783, 8.384, 7.816], [6.396, 8.838, 5.361], [3.272, 9.741, 1.611], [2.571, 4.341, 1.657], [4.108, 10.878, 10.515], [8.282, 8.414, 6.899], [9.48, 0.555, 1.096], [10.27, 9.956, 5.514], [10.142, 2.936, 8.125], [9.916, 7.464, 4.737], [8.885, 11.089, 9.808], [0.899, 3.674, 10.582], [1.353, 9.873, 6.05], [5.797, 2.569, 5.556], [10.859, 0.239, 3.455], [6.853, 4.662, 4.653], [9.828, 5.092, 0.035], [9.258, 7.697, 1.585], [8.526, 7.502, 9.946], [10.411, 9.119, 10.304], [7.493, 6.998, 3.776], [9.31, 11.053, 7.392], [1.214, 7.103, 5.964], [7.147, 6.086, 6.88], [5.412, 4.174, 2.156], [3.683, 3.929, 5.407], [0.669, 3.756, 4.65], [0.812, 4.59, 7.954], [10.798, 6.161, 9.394], [7.801, 2.272, 6.91], [4.245, 2.344, 0.547], [1.046, 8.401, 3.377], [0.269, 0.157, 8.826], [2.002, 0.743, 7.185], [9.162, 2.915, 10.255], [6.854, 8.856, 8.848], [6.777, 10.982, 6.868], [2.631, 9.766, 8.554], [9.179, 4.159, 5.373], [6.681, 2.824, 0.203], [4.457, 0.541, 5.603], [5.557, 8.871, 2.737], [3.181, 2.506, 9.601], [7.265, 1.977, 2.934], [4.811, 6.267, 3.304], [6.564, 1.773, 9.028], [5.387, 6.865, 8.663], [10.984, 1.645, 5.952], [4.616, 8.912, 7.317], [0.915, 7.4, 0.453], [5.203, 3.765, 7.932], [8.313, 9.993, 3.345], [1.05, 2.26, 2.061], [5.848, 0.191, 1.407], [3.557, 9.066, 4.834], [10.197, 5.788, 6.795], [2.104, 1.414, 4.515], [7.133, 5.205, 10.238], [0.607, 9.98, 1.095], [9.662, 2.428, 3.496], [8.326, 0.748, 4.861]], "Ta": [[3.947, 5.479, 1.469], [8.132, 4.159, 0.148], [5.885, 1.345, 7.201], [9.133, 0.586, 2.92], [0.259, 8.443, 5.056], [1.723, 8.596, 1.638], [3.791, 2.137, 4.796], [5.769, 2.008, 1.747], [0.427, 2.093, 3.769], [4.871, 9.889, 0.635], [0.519, 6.765, 7.758], [10.755, 4.217, 9.545], [0.12, 0.032, 6.876], [6.664, 5.488, 2.833], [6.348, 7.892, 7.207], [4.954, 8.027, 4.32]]}}, "structure_relaxed_by_dft": {"cubic_cell_side_angstrom": 11.149, "positions_angstrom": {"Hf": [[3.245, 10.291, 6.48], [7.87, 2.696, 4.87], [2.472, 0.613, 9.048], [2.219, 2.591, 0.447], [4.995, 3.271, 9.864], [10.752, 10.991, 10.851], [5.314, 4.699, 6.178], [7.66, 8.348, 2.199], [8.125, 10.058, 5.577], [10.905, 3.875, 6.362], [8.951, 9.202, 8.757], [8.597, 6.141, 5.637], [8.573, 1.557, 8.624], [10.258, 7.271, 11.086], [6.585, 7.204, 10.319], [3.748, 8.405, 9.129]], "O": [[6.868, 8.974, 0.431], [2.285, 7.144, 8.68], [8.105, 4.347, 2.057], [6.77, 6.512, 1.235], [4.879, 6.706, 5.847], [2.987, 7.041, 1.839], [4.389, 4.96, 10.863], [4.313, 0.643, 8.053], [4.668, 7.884, 10.957], [1.473, 0.843, 10.856], [4.369, 1.929, 3.045], [10.794, 8.371, 7.677], [6.318, 8.807, 5.325], [3.284, 9.699, 1.668], [2.602, 4.226, 1.725], [4.066, 10.258, 10.302], [8.212, 8.324, 6.85], [9.415, 0.562, 1.088], [10.174, 9.921, 5.496], [10.099, 2.994, 8.075], [9.837, 7.425, 4.732], [8.841, 11.04, 9.761], [0.875, 3.64, 10.536], [1.313, 9.908, 5.926], [5.754, 2.561, 5.519], [10.772, 0.26, 3.464], [6.813, 4.614, 4.661], [9.758, 5.143, 0.001], [9.394, 7.703, 1.632], [8.569, 7.469, 9.897], [10.433, 9.121, 10.186], [7.445, 6.942, 3.789], [9.24, 11.014, 7.352], [1.272, 7.02, 5.939], [7.013, 6.041, 6.898], [5.396, 4.119, 2.121], [3.642, 3.938, 5.328], [0.666, 3.781, 4.597], [0.88, 4.642, 7.908], [10.887, 6.192, 9.392], [7.759, 2.283, 6.882], [4.227, 2.223, 0.475], [0.957, 8.396, 3.413], [0.221, 0.298, 8.748], [1.964, 0.831, 7.06], [9.132, 2.926, 10.22], [6.836, 8.809, 8.837], [6.732, 10.93, 6.868], [2.475, 9.812, 8.37], [9.144, 4.19, 5.37], [6.643, 2.829, 0.187], [4.423, 0.565, 5.603], [5.559, 8.768, 2.648], [3.121, 2.535, 9.549], [7.218, 1.873, 2.915], [4.868, 6.191, 3.248], [6.548, 1.767, 9.0], [5.281, 6.926, 8.676], [10.872, 1.701, 5.891], [4.581, 8.964, 7.335], [1.041, 7.496, 0.348], [5.153, 3.697, 7.875], [8.237, 9.933, 3.354], [0.927, 2.256, 1.973], [5.819, 0.144, 1.244], [3.535, 9.028, 4.776], [10.142, 5.805, 6.864], [2.068, 1.411, 4.416], [7.066, 5.135, 10.092], [0.554, 9.977, 1.145], [9.57, 2.438, 3.489], [8.279, 0.738, 4.865]], "Ta": [[3.905, 5.448, 1.505], [8.097, 4.165, 0.136], [5.838, 1.353, 7.17], [9.034, 0.576, 2.909], [0.231, 8.386, 5.112], [1.708, 8.614, 1.699], [3.749, 2.137, 4.748], [5.738, 1.951, 1.695], [0.381, 2.116, 3.716], [4.939, 9.646, 0.722], [0.682, 6.784, 7.773], [10.717, 4.254, 9.496], [0.065, 0.08, 6.789], [6.697, 5.381, 2.841], [6.247, 7.866, 7.205], [4.922, 7.961, 4.278]]}}, "run_times": ["melt and quench on the learned potential PET-MAD-S 1.6, 6 runs (104 atoms): 3,476 to 8,407 s each on 4 vCPUs (AMD EPYC, Intel Xeon).", "r²SCAN+rVV10 relaxation in VASP, 6 runs (104 atoms): 441 to 1,203 s each on 16 vCPUs (AMD EPYC, Intel Xeon).", "r²SCAN response to a field in VASP, 4 runs (104 atoms): 1,028 to 2,195 s each on 16 vCPUs (AMD EPYC, Intel Xeon).", "r²SCAN+rVV10 force constants in VASP, 4 runs (104 atoms): 610 to 829 s each on 16 vCPUs (AMD EPYC, Intel Xeon).", "r²SCAN+rVV10 elastic constants in VASP, 6 runs (104 atoms): 744 to 1,402 s each on 16 vCPUs (AMD EPYC, Intel Xeon).", "HSE06 levels in VASP, 4 runs (104 atoms): 183 to 385 s each on 16 vCPUs (AMD EPYC, Intel Xeon).", "r²SCAN optical spectrum in VASP, 4 runs (104 atoms): 587 to 793 s each on 16 vCPUs (AMD EPYC, Intel Xeon)."]}